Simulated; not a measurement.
{"defect": "Si in place of Al", "place": "0.9 Å into the amorphous Al₂O₃ from interface 1, amorphous InGaZnO₄ under amorphous Al₂O₃", "stack": "amorphous Al₂O₃ on amorphous InGaZnO₄", "series": ["Si on the Al site of amorphous Al₂O₃ in a stack of amorphous Al₂O₃ on amorphous InGaZnO₄, by its depth at interface 1, amorphous InGaZnO₄ under amorphous Al₂O₃"], "model": "The clean cell has 270 atoms and is 11.0 × 11.0 Å in the plane. It repeats 14 Å of amorphous InGaZnO₄ and 11 Å of amorphous Al₂O₃, with no vacuum. The periodic stack has 14 Å of amorphous InGaZnO₄ and 11 Å of amorphous Al₂O₃, with two abrupt interfaces and no hydrogen. Both glasses were melted and quenched together, with walls to keep their cations from mixing, on the learned potential NEP89, and then annealed on the learned potential PET-MAD, while a restraint kept the layers from polarising along the normal. This one was chosen from 8 that r²SCAN relaxed, by their energies, gaps, built-in fields and odd coordinations. r²SCAN aged it by keeping whichever of 630 local disturbances lowered it, and relaxed its atoms and its period at a fixed area. The disorder of so small a cell leaves a built-in field of about 0.4 V/nm in the amorphous InGaZnO₄, in r²SCAN. It is one model of many possible local structures.", "method": "Plane-wave PAW DFT in our DFT code, with waves that fade out about a cutoff of 510 eV and end at 561, the one k-point (¼, ¼, ¼) and 0.01 eV of Gaussian smearing. The meta-GGA r²SCAN and the screened hybrid HSE06 each relaxed all the atoms, at a fixed lattice. The learned potential PET-MAD, which knows no charge, relaxed 48 starts near this site and proposed 14 forms. Rough neutral single points, and then the relaxed states' orbitals, suggested which charges could be stable with the Fermi level between about 0.0 and 4.2 eV on HSE06's scale below. No charge past ±4 was tried, nor past ±2 in a cell that differs from the clean one only by an O atom or an added H. r²SCAN relaxed the likeliest forms, and some that were built by rule, with the charge +1 or 0. In each charge that it held, it also relaxed any new form among the lowest two that another learned potential found from those forms and 32 or more distortions. That search had two rounds, whose starts and forms are counted together, repeats included. The second had more and other distortions, and handed up to twice as many forms to r²SCAN. HSE06 relaxed the lowest of them and further starts, with the charge +1 or 0. Each charge's lowest state was then solved again, in every functional, with a free spin and a search for lower electronic states. A charge counts only if it stays at the defect. Its periodic images are removed by this study's own solution of Komsa and Pasquarello's model, with a Gaussian charge and a fitted dipole between layers of calculated permittivity, lined up at the far atoms. As a check, HSE06 relaxed each state again in a cell of twice the area, without that search. A layer's band edges are calculated apart, in the same functional on a k-mesh, and lined up by the potential at its inner atoms. They are the bulk material's, and lack a thin layer's confinement, though a monolayer's are those of the lone sheet. A crystal's have r²SCAN's shift from spin–orbit coupling, which nothing else has, and a glass's lie in the tails of its bands. No energy has vibrations or temperature.", "known_errors": "Against 10 measured levels of dangling bonds at Si and SiC under SiO₂, HSE06 was 0.58 eV off on average (28% of the gap). That failed our check, as it did no better between like cases than predicting no change. On Si its +1/0 levels were on average 0.31 eV too low (28%), and its 0/−1 levels 0.13 eV too high (12%). On SiC those of a C adatom over a second-layer C, which may not be the measured centre, were 2.01 eV too high (62%). Against 46 measured levels of main-group defects in bulk crystals, placed in the middle of such stacks' channels, HSE06 gave a value for 43, and was 0.13 eV off on average (7% of the gap). That missed our marks, but beat predicting no change between like cases. Against 24 measured levels of transition metals placed likewise, HSE06 was 0.18 eV off on average (13% of the gap). That passed our check. Against 9 measured levels in insulators, which are less surely assigned, HSE06 gave a value for 7, and was 0.54 eV off on average (8% of the insulator's calculated gap), mostly too low. That missed our marks, but beat predicting no change between like cases. Against 36 measured valence offsets at insulators, HSE06 was 0.73 eV off on average (36% of their size), mostly too low. That missed our marks, but beat predicting no change between like cases. HSE06's isotropic hyperfine couplings were a median of 22% from 9 measured ones. That missed our marks, but beat predicting no change between like cases. This stack's HSE06 barrier for holes from amorphous InGaZnO₄ into amorphous Al₂O₃, as a mean over its interfaces, is 1.21 eV (127%) under one laboratory's measurement, and has the opposite sign, so which side's band edge is the higher is probably wrong here. A 4×4 k-mesh moved r²SCAN's formation energies of seven defects by up to 0.03 eV (about 1%) in a stack on Si that is 12 Å wide, and a Si vacancy's by 0.18 eV (about 5%) in one of 11 Å. The search for forms had one round unless the method says two, and it can miss a lower one, above all in a glass. After one round, a harder search put some charge over 0.1 eV lower in r²SCAN in 18 of 70 random defects, by 0.55 eV on average (19% of those formation energies) and up to 1.3. After two, a third round did so in 8 of 50 others, by 0.47 eV on average (23% of those formation energies) and up to 1.0. A state with fewer than two unpaired electrons had our DFT code's light search for lower electronic states, and its standard one lowered none of 180 such states. In 139 defects, VASP's r²SCAN levels on the same structures differed by 0.02 eV on average (0.8% of the first layer's HSE06 gap).", "notes": ["None of the other charges that were tried gave HSE06 a deep level in that range. This cell can't show a shallow level.", "The defect may have further levels in its own layer's wider gap, since a charge whose orbital lies in the bands of amorphous InGaZnO₄ can't be kept on it here.", "In HSE06 the valence band of amorphous Al₂O₃ reaches into the gap of amorphous InGaZnO₄, to 0.36 eV, so a level or a Fermi level under that lies in that band."], "conventions": "Edges, levels and orbitals count from each functional's own valence edge of amorphous InGaZnO₄, where that layer comes nearest to the defect. A formation energy has the Fermi level there, and exchanges atoms with Si and fcc Al. A solid element has its r²SCAN structure, a dense k-mesh, and no spin unless it's Cr, Mn, Fe, Co or Ni. A hybrid's energy for a metal is a doubtful zero, as the program often warned there of an unstable state, and its search lowered Co and Ni by 0.1 to 0.3 eV an atom. Atoms keep their numbers in the clean stack. The near atoms' places count from the defect's centre, with z across the layers. Each is at its periodic image nearest that, so a bond may cross the cell's edge. An IAO charge is an atom's charge in our DFT code's intrinsic atomic orbitals.", "the_site_in_the_clean_stack_in_HSE06": {"atoms": [{"atom": "Al182", "bonds_angstrom": ["O 1.789", "O 1.789", "O 1.798", "O 1.838"], "bond_angles_degrees": [81.8, 94.8, 109.3, 115.0, 129.5, 130.7], "iao_charge": 1.38}]}, "band_edges_eV": {"HSE06": {"amorphous InGaZnO₄": {"valence": 0.0, "conduction": 2.62}, "amorphous Al₂O₃": {"valence": 0.36, "conduction": 5.79}}, "HISS": {"amorphous InGaZnO₄": {"valence": 0.0, "conduction": 3.55}, "amorphous Al₂O₃": {"valence": 0.29, "conduction": 6.8}}, "TASK": {"amorphous InGaZnO₄": {"valence": 0.0, "conduction": 2.47}, "amorphous Al₂O₃": {"valence": 0.26, "conduction": 6.37}}, "r²SCAN": {"amorphous InGaZnO₄": {"valence": 0.0, "conduction": 1.51}, "amorphous Al₂O₃": {"valence": 0.33, "conduction": 4.7}}}, "lowest held charges as the Fermi level rises through the gap of amorphous InGaZnO₄": {"HSE06": ["+1"], "HISS": ["+1"], "TASK": ["+1"], "r²SCAN": ["+1"]}, "charge_states": [{"charge": "+1", "formation_energy_eV": {"HSE06": -1.59, "HISS": -1.96, "r²SCAN": -0.63}, "in_HSE06": {"net_spin_moment_mu_B": 0, "atoms": [{"atom": "Si271", "bonds_angstrom": {"O84": 1.646, "O113": 1.648, "O62": 1.652, "O115": 1.666}, "bond_angles_degrees": [89.4, 99.3, 108.3, 111.1, 117.5, 130.4], "iao_charge": 1.79}, {"atom": "Ga7", "bonds_angstrom": {"O225": 1.849, "O102": 1.921, "O119": 1.942, "O117": 1.955, "O83": 2.08}, "iao_charge": 1.14, "iao_charge_in_the_clean_stack": 1.17}, {"atom": "O84", "bonds_angstrom": {"Si271": 1.646, "Ga14": 1.851, "Zn59": 2.224}, "bond_angles_degrees": [96.4, 106.1, 124.2], "iao_charge": -0.91, "iao_charge_in_the_clean_stack": -0.89}, {"atom": "In31", "bonds_angstrom": {"O130": 2.018, "O70": 2.048, "O112": 2.077, "O206": 2.24}, "bond_angles_degrees": [83.0, 94.2, 95.4, 95.7, 122.2, 142.4], "iao_charge": 1.25, "iao_charge_in_the_clean_stack": 1.25}, {"atom": "O117", "bonds_angstrom": {"Ga8": 1.87, "Ga7": 1.955, "In25": 2.254}, "bond_angles_degrees": [93.7, 100.7, 107.5], "iao_charge": -0.8, "iao_charge_in_the_clean_stack": -0.82}], "new_bonds_angstrom": {"Ga7–O83": 2.08, "Ga7–O117": 1.96, "Ga8–O130": 2.15, "O62–Si271": 1.65, "O84–Si271": 1.65, "O113–Si271": 1.65, "O115–Si271": 1.67, "Al146–O213": 2.02}, "broken_bonds_angstrom": {"Ga7–O84": 3.44, "In31–O117": 2.65}, "largest_move_of_a_host_atom_angstrom": {"within 5 Å": 1.25, "beyond": 0.36}, "included_correction_for_periodic_images_eV": 0.04, "near_atoms_angstrom": {"Si271": [0.0, 0.0, 0.0], "O84": [-0.39, 0.53, -1.51], "O113": [1.6, 0.23, 0.31], "O62": [-0.91, -1.38, 0.04], "O115": [-0.37, 1.2, 1.09], "Al146": [1.4, 1.99, 1.19], "Ga14": [-1.99, 1.45, -1.33], "O260": [-2.79, 0.57, 0.16], "Al157": [-1.98, 1.16, 1.88], "O210": [0.42, -1.96, 2.27], "Al192": [-2.66, -1.31, 0.84], "O98": [-2.0, -0.59, 2.36], "Al169": [3.13, -0.02, -0.58], "O225": [1.11, 2.98, -0.29], "Al179": [-0.67, -2.97, -0.98], "O134": [0.95, -3.29, -0.17], "Zn59": [-1.05, -0.79, -3.17], "O112": [-0.23, -2.41, -2.6], "O119": [3.21, 1.32, -1.73], "Ga7": [2.08, 2.9, -1.86], "O102": [1.36, 2.47, -3.58], "In25": [0.79, 5.11, -0.15], "O130": [2.53, -3.64, -2.7], "In31": [0.7, -4.08, -3.4], "O117": [1.71, 4.79, -2.18], "O83": [3.92, 3.7, -1.3], "O206": [0.99, -3.15, -5.42], "Ga8": [3.44, 5.5, -2.13], "O70": [-0.34, -5.49, -4.48]}}, "change of HSE06's formation energy in a cell of twice the area, eV": 0.06, "higher_forms_without_the_electronic_search": {"r²SCAN": [{"eV_higher": 0.21, "net_spin_moment_mu_B": 0, "new_bonds_angstrom": {"O62–Si271": 1.66, "O113–Si271": 1.66, "O115–Si271": 1.67, "Al146–O213": 2.1, "Al192–O216": 2.13, "O210–Si271": 1.65}}, {"eV_higher": 0.25, "net_spin_moment_mu_B": 0, "new_bonds_angstrom": {"Ga7–O83": 2.1, "Ga7–O117": 1.97, "Ga8–O130": 2.16, "O62–Si271": 1.75, "O84–Si271": 1.86, "O113–Si271": 1.71, "O115–Si271": 1.73, "Al146–O213": 2.22, "O210–Si271": 1.81}, "broken_bonds_angstrom": {"Ga7–O84": 3.58, "In31–O117": 2.61, "Al156–O210": 2.55}}, {"eV_higher": 0.71, "net_spin_moment_mu_B": 0, "new_bonds_angstrom": {"Ga14–O115": 1.97, "O62–Si271": 1.67, "O82–Al176": 2.13, "O113–Si271": 1.66, "O134–Si271": 1.65, "O210–Si271": 1.63}, "broken_bonds_angstrom": {"Ga14–O138": 2.95, "O82–Al149": 2.79, "O134–Al171": 2.32, "O134–Al179": 2.41, "Al156–O210": 2.46, "Al188–O229": 2.71}}]}}], "to_add_to_HSE06's_formation_energies_eV": {"with Al from amorphous Al₂O₃ that is in equilibrium with the element O": -7.49}, "charges_tried_and_not_held": {"HSE06": {"0": "an electron lay in the stack's own empty states, wholly or in part"}, "r²SCAN": {"0": "an electron lay in the stack's own empty states, wholly or in part"}}, "agreement_of_the_functionals": {"formation_energies_of_one_sign": "1 of 1"}, "run_times": ["r²SCAN relaxation in our DFT code, 11 runs (270 atoms): 71 to 1,084 s each on 16 vCPUs (AMD EPYC, Intel Xeon).", "search of the defect's forms with the learned potential PET-MAD, 2 runs (270 atoms): 237 to 265 s each on 16 vCPUs (AMD EPYC, Intel Xeon).", "r²SCAN single point with a search for lower states in our DFT code, 2 runs (270 atoms): 135 to 259 s each on 16 vCPUs (AMD EPYC, Intel Xeon 6975P-C).", "r²SCAN rough single points on the proposed forms in our DFT code, 4 runs (270 atoms): 80 to 429 s each on 16 vCPUs (AMD EPYC, Intel Xeon).", "relaxations with a learned potential, and not DFT, 2 runs (270 atoms): 8 to 15 s each on one shared H100.", "HSE06 relaxation in our DFT code (270 atoms): 19 s on one H200.", "HSE06 single point with a search for lower states in our DFT code (270 atoms): 35 s on one H200.", "HSE06 relaxation in our DFT code (270 atoms): 421 s on 16 vCPUs (AMD EPYC).", "HSE06 relaxation in our DFT code (270 atoms): 861 s on 32 vCPUs (AMD EPYC).", "HSE06 single point with a search for lower states in our DFT code (270 atoms): 728 s on 32 vCPUs (AMD EPYC).", "HISS single point with a search for lower states in our DFT code, 2 runs (270 atoms): 51 to 63 s each on one H100.", "TASK single point with a search for lower states in our DFT code, 2 runs (270 atoms): 129 to 376 s each on 16 vCPUs (AMD EPYC, Intel Xeon).", "HSE06 relaxation in our DFT code (540 atoms): 555 s on 60 vCPUs (Intel Xeon).", "HSE06 relaxation in our DFT code (540 atoms): 40 s on one H100."]}